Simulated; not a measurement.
{"formula": "FePO4", "space_group": "Cmcm", "property": "magnetic ordering temperature, exchange couplings and magnons", "method": {"name": "r²SCAN+U (U = 2.5 eV on Fe) fit to collinear orders' energies, with a classical Monte Carlo", "program": "The DFT code and UppASD 6.0.2", "known_error": "On oxides and fluorides with a U it was mostly too low, and came within a quarter of the measured ordering temperature for 7 of 9 in our first test but only 1 of 11 in a second, where it gave 0.1 to 2 times the measured one, and it was far too high for a ferromagnetic iodide."}, "notes": ["The couplings are from the energies of collinear orders, with the relaxed crystal held. 15 runs were made, in cells of up to 24 atoms. The k-meshes have 36 to 72 points.", "The magnons are from linear spin-wave theory without anisotropy.", "The Curie–Weiss temperature is much rougher than an ordering temperature, and can have the wrong sign where couplings compete.", "A coupling's neighbours are the number of such pairs that an atom of its first site has, on average.", "With the same couplings, quantum spins S would have mean-field and Curie–Weiss temperatures (S + 1)/S times as large as these classical ones.", "With a U the couplings and magnons may still be too strong. Classical spins order too low, which can hide that in the temperature.", "The remaining notes are on the crystal's structure and ground state.", "In our tests on oxides, the gap in r²SCAN with a U missed measured ones by 0.5 eV on average, and was about as often too wide as too narrow.", "r²SCAN+U can choose the wrong magnetic order, or give one to a crystal that really has none."], "caution": "The crystal's structure or ground state is in some doubt; see the notes after the results.", "values": {"neel_temperature_K": 57, "mean_field_temperature_K": 74, "curie_weiss_temperature_K": -105, "model_keeps_the_order": true, "magnon_bandwidth_meV": 9.5, "fastest_magnon_speed_km_per_s": 5.2, "slowest_magnon_speed_km_per_s": 1.8, "mean_spins_with_what_they_induce_μB": {"Fe": 5.0}, "chief_couplings": [{"pair": "Fe–Fe", "distance_Å": 3.18, "neighbours": 2, "spins": "opposed", "J_meV": -1.29}, {"pair": "Fe–Fe", "distance_Å": 4.7, "neighbours": 4, "spins": "parallel", "J_meV": 0.16}, {"pair": "Fe–Fe", "distance_Å": 5.23, "neighbours": 2, "spins": "parallel", "J_meV": -2.12}, {"pair": "Fe–Fe", "distance_Å": 5.67, "neighbours": 8, "spins": "opposed", "J_meV": -2.51}, {"pair": "Fe–Fe", "distance_Å": 6.12, "neighbours": 4, "spins": "opposed", "J_meV": -0.13}, {"pair": "Fe–Fe", "distance_Å": 6.36, "neighbours": 2, "spins": "parallel", "J_meV": -0.21}]}, "measured": ["The measured Néel temperature is 56.5 K, by SQUID magnetometry, on a powder (Bull et al., 2021).", "Measured on FePO4 (trigonal, P3121): Curie-Weiss temperature -60 K."], "structure": {"cell": {"a": 5.233, "b": 7.805, "c": 6.363}, "sites": [["Fe", "4a", 0, 0, 0], ["P", "4c", 0, 0.3491, 0.25], ["O", "8f", 0, 0.2423, 0.0511], ["O", "8g", 0.2432, 0.4659, 0.25]], "relaxed_in": "r²SCAN+U (U = 2.5 eV on Fe)", "starting_structure": "a calculated one from the Materials Project"}, "ground_state": {"method": "r²SCAN+U", "program": "dft", "energy_above_hull_meV_per_atom": 0, "magnetic_order": "antiferromagnetic"}, "notes_on_the_results": {"notes": ["They are fitted to E = −Σ J e·e over pairs of unit vectors, so a positive J favours parallel spins. There are 6 couplings, out to 6.4 Å, which take in those of longer bonds. The fit misses the energies by 0.07 meV per spin, where those energies span 23 meV per spin.", "All of one atom's couplings add up to: Fe +19.2 meV. In such a sum each counts as positive where it favours this order. In the model, parallel spins lie 23 meV per spin above this order, with the structure held.", "In the model this order is stable against every small turn, so no spiral, canting or other order lies lower.", "The remaining notes are on the crystal's structure and ground state.", "In rougher runs, whose k-points may differ, another magnetic order has nearly the lowest one's energy, and a gap in r²SCAN+U that is about 0.3 eV narrower."]}, "run_times": {"this_property": ["r²SCAN+U single point, 12 runs (spin-polarised): from 13 s (12 atoms, 72 k-points) to 43 s (24 atoms, 48 k-points) on 4 vCPUs, summing to 5.1 min.", "r²SCAN+U single point, 3 runs (24 atoms, spin-polarised): from 8 s (48 k-points) to 10 s (45 k-points) on 16 vCPUs (AMD EPYC), summing to 26 s.", "UppASD, classical Heisenberg Monte Carlo temperature scan with the model's ground state and spin waves (2 spins and 22 couplings per cell, supercells of some thousands of spins): 20 s on 16 vCPUs (AMD EPYC).", "Together these used 33 vCPU-minutes."]}}